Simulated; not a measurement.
{"material": "amorphous SiO₂/largely crystalline HfO₂ with an oxide layer of 50% Lu and 50% Tl", "family": "dipole layers between amorphous silica and largely crystalline hafnia", "design": {"dopant": "Tl", "codopant": "Lu", "share": 50}, "added_cations_1e14_per_cm2": {"Lu": 3.63, "Tl": 3.63}, "method": "Learned potentials made this structure. NEP89 quenched the two films, and PET-MAD relaxed them, and then, with every mass set to 25 u, melted the middle of the stack at 5000 K, held it at 3200 K for 4.5 ps, cooled it to 1400 K in 9 ps and then to 100 K, and relaxed it. r²SCAN at 500 eV (PAW, Γ point, dipole correction) then relaxed it for up to 12 steps, towards 0.12 eV/Å. Atoms tagged 0 stayed where the potentials put them, and those tagged 2 moved as one body. The undoped stacks' and crystalline oxides' values were calculated beforehand in the DFT code, with the same PAW files. A threshold shift is the vacuum step of a blank, which is the same stack with a layer of HfO₂, less this stack's.", "check_against_measurements": "This method missed its check: for six elements, differences between mean shifts were 0.32 V off, where 0.25 was allowed and predicting no change gives 0.44. That supports a large change's direction, and not its size. The other quantities are unchecked. No measured shift was compared for Lu. No measured shift was compared for Tl.", "limits": "There is no silicon channel, gate metal or fixed charge, and the layer was put at the interface by hand. The potentials have no explicit long-range electrostatics. PET-MAD's energies favour large dipoles more than r²SCAN's do, so it probably exaggerates differences between layers. The slab's free faces can set its gap. The melt's height is fixed by an assumed volume for each oxide, which the added thickness mostly repeats.", "note": "This is one small glass. Its step scatters from glass to glass by 0.6 to 1.2 V, depending on the layer, so only the mean of many is a prediction. A state's shares are as the DFT code divides it among the atoms, and another division would give other shares.", "zero_of_the_shifts": "The blank only adds HfO₂ to HfO₂, which should shift nothing, yet its vacuum step lies 0.26 ± 0.05 V from that of the stack with no layer, for an unknown cause. So the zero of these shifts is unsure by about that much, and those from the blank were mostly more negative than the measured ones.", "threshold_shift_of_all_cells_V": {"mean": -0.734, "standard_error": 0.084, "cells": 125, "mean_from_the_stack_with_no_layer": -0.454}, "r2SCAN": {"vacuum_step_hafnia_less_silica_eV": -1.232, "slab_gap_eV": 3.621, "highest_filled_state_shares": {"Si": 0.03, "O": 0.65, "Hf": 0.0, "Lu": 0.02, "Tl": 0.3}, "lowest_empty_state_shares": {"Si": 0.0, "O": 0.4, "Hf": 0.55, "Lu": 0.0, "Tl": 0.05}, "threshold_shift_V": -1.073, "largest_force_left_eV_per_angstrom": 0.075, "dopants": {"Lu": {"effective_coordination_number": 5.58, "oxygen_bond_angstrom": 2.231, "share_of_its_oxygens_on_Si": 0.81, "share_of_its_oxygens_on_Hf": 0.43}, "Tl": {"effective_coordination_number": 3.37, "oxygen_bond_angstrom": 2.695, "share_of_its_oxygens_on_Si": 0.87, "share_of_its_oxygens_on_Hf": 0.27}}, "Si_O_Si_bridges": 37, "oxygens_on_one_Si": 22, "O_O_bonds": 0}, "structure_from_the_learned_potentials": {"cell_angstrom": [10.5, 10.5, 29.0], "elements": "Si O Si Si Si O O Si O O Si O O O O O Si O Si O O O O Si O Si Si O O O O Si O O O Si Si Si O O O Si Si Si Si O Si O O O O O O Si O O Si O O O O O O O O O Si O O Si O O Hf Hf O O O O Hf O Hf O O O O O O O Hf O O O O Hf Hf O O O Hf Hf O O Hf Hf O O O Hf O O O O O O O Hf Hf O Hf O O O O O O O O Hf O Hf O Hf Hf O O Hf O Hf O Hf O Hf Hf O Lu O Lu O O O Lu Tl Tl Tl O Lu Tl O O O", "tags": "0001010000011000011101010110001101000011101101101010110000110100111010112122212111221112112122221221222122112211222122111122111212112112212211111111111111111111", "positions_angstrom": [[4.517, 4.554, 6.236], [3.075, 4.313, 6.929], [4.161, 9.939, 6.253], [4.65, 5.742, 13.051], [8.043, 7.101, 6.319], [4.132, 0.533, 10.294], [4.951, 3.144, 5.58], [3.866, 0.668, 8.734], [1.1, 3.578, 8.596], [8.564, 9.489, 8.685], [5.426, 1.963, 6.596], [9.616, 0.407, 10.738], [1.001, 4.365, 11.849], [9.339, 2.092, 8.324], [1.422, 2.11, 6.489], [8.844, 5.83, 5.722], [1.598, 0.598, 7.069], [6.108, 0.974, 11.841], [5.111, 10.273, 11.408], [8.54, 8.66, 11.43], [9.036, 8.365, 6.381], [9.059, 4.309, 13.069], [6.899, 2.22, 7.162], [4.988, 1.21, 16.337], [2.257, 0.732, 8.548], [5.061, 7.516, 10.687], [9.399, 9.364, 10.179], [7.51, 6.721, 7.816], [4.508, 1.939, 7.95], [8.569, 0.456, 6.427], [6.254, 7.568, 15.937], [8.868, 3.88, 14.658], [5.689, 4.797, 7.343], [3.499, 7.781, 10.398], [2.621, 10.382, 6.034], [6.006, 6.187, 8.115], [9.541, 4.578, 6.438], [8.461, 1.982, 6.943], [1.759, 5.346, 14.142], [5.441, 6.869, 12.144], [1.051, 10.415, 12.626], [9.264, 9.726, 7.217], [5.233, 6.747, 16.882], [1.81, 5.587, 12.553], [1.624, 3.633, 7.043], [0.388, 8.743, 10.074], [10.174, 0.589, 12.253], [5.227, 0.574, 5.782], [6.777, 9.352, 13.578], [0.638, 4.596, 6.178], [10.241, 2.158, 12.591], [5.017, 7.252, 7.394], [10.275, 3.718, 15.446], [8.278, 8.915, 13.053], [9.304, 4.631, 8.071], [4.519, 5.859, 5.245], [5.155, 7.275, 5.768], [0.322, 10.137, 7.262], [5.413, 4.354, 13.284], [5.795, 8.985, 10.634], [6.736, 7.377, 5.384], [3.814, 2.31, 16.583], [4.384, 8.617, 5.347], [4.37, 9.854, 7.893], [4.147, 6.617, 14.34], [9.532, 3.596, 10.48], [10.09, 3.647, 12.011], [8.979, 3.137, 5.921], [3.355, 5.332, 12.1], [10.008, 3.449, 8.956], [4.108, 9.664, 12.556], [4.589, 10.129, 16.569], [3.726, 2.949, 22.235], [3.588, 3.84, 17.901], [8.969, 1.538, 21.75], [3.728, 1.576, 23.709], [1.979, 4.067, 21.933], [2.36, 5.118, 16.908], [0.227, 2.952, 22.23], [7.264, 2.733, 20.214], [5.75, 1.65, 19.442], [7.64, 8.166, 20.131], [5.474, 1.538, 21.749], [3.724, 6.836, 23.68], [7.354, 5.41, 20.279], [0.268, 2.846, 20.206], [2.412, 8.573, 14.713], [1.981, 9.323, 21.921], [5.505, 5.667, 19.872], [5.519, 7.07, 18.483], [7.226, 4.397, 23.753], [0.174, 5.582, 18.998], [3.723, 4.394, 23.755], [0.23, 8.207, 22.201], [5.474, 5.545, 23.319], [8.975, 4.064, 21.938], [7.892, 2.616, 14.918], [3.732, 9.633, 23.739], [8.979, 0.282, 23.327], [2.169, 6.742, 15.467], [5.474, 4.064, 21.943], [0.228, 4.397, 23.748], [7.229, 8.203, 22.205], [1.764, 1.535, 19.478], [0.226, 6.836, 23.673], [5.472, 6.792, 21.727], [1.642, 2.991, 18.052], [8.776, 6.522, 19.472], [5.484, 9.321, 21.924], [1.979, 6.796, 21.723], [0.142, 7.989, 20.088], [5.206, 5.123, 16.672], [7.224, 1.579, 23.71], [0.231, 9.634, 23.739], [0.228, 1.578, 23.7], [9.031, 9.456, 19.378], [3.73, 8.204, 22.203], [7.224, 6.837, 23.682], [9.036, 2.087, 19.502], [8.91, 3.262, 17.861], [3.739, 7.511, 16.828], [5.586, 3.903, 18.74], [8.97, 6.793, 21.724], [7.233, 9.634, 23.744], [3.725, 2.386, 19.726], [5.319, 1.138, 14.767], [7.776, 0.487, 19.166], [1.978, 5.545, 23.312], [7.928, 5.711, 17.786], [7.224, 2.95, 22.236], [10.406, 0.502, 19.278], [3.933, 9.213, 18.361], [8.976, 5.544, 23.314], [7.993, 5.035, 15.421], [6.169, 1.825, 17.334], [5.481, 0.282, 23.328], [1.982, 1.54, 21.748], [7.146, 4.014, 17.062], [8.979, 9.322, 21.922], [1.982, 0.282, 23.325], [8.996, 8.177, 17.907], [0.398, 4.522, 17.166], [1.831, 6.608, 19.741], [2.432, 10.434, 18.488], [8.527, 7.114, 16.016], [1.254, 7.008, 12.151], [4.727, 8.785, 14.567], [8.986, 10.48, 13.246], [3.277, 8.006, 19.906], [3.356, 5.261, 19.531], [7.061, 1.056, 13.69], [6.16, 3.586, 11.059], [3.375, 2.788, 13.799], [1.668, 6.991, 8.876], [5.696, 6.337, 9.682], [2.08, 8.817, 11.714], [1.154, 0.025, 15.345], [0.266, 6.432, 16.279], [5.15, 10.3, 19.348], [8.928, 7.922, 14.099]]}, "structure_after_r2SCAN": {"cell_angstrom": [10.5, 10.5, 29.0], "elements": "Si O Si Si Si O O Si O O Si O O O O O Si O Si O O O O Si O Si Si O O O O Si O O O Si Si Si O O O Si Si Si Si O Si O O O O O O Si O O Si O O O O O O O O O Si O O Si O O Hf Hf O O O O Hf O Hf O O O O O O O Hf O O O O Hf Hf O O O Hf Hf O O Hf Hf O O O Hf O O O O O O O Hf Hf O Hf O O O O O O O O Hf O Hf O Hf Hf O O Hf O Hf O Hf O Hf Hf O Lu O Lu O O O Lu Tl Tl Tl O Lu Tl O O O", "tags": "0001010000011000011101010110001101000011101101101010110000110100111010112122212111221112112122221221222122112211222122111122111212112112212211111111111111111111", "positions_angstrom": [[4.517, 4.554, 6.236], [3.075, 4.313, 6.929], [4.161, 9.939, 6.253], [4.842, 5.584, 12.88], [8.043, 7.101, 6.319], [4.2, 0.585, 10.282], [4.951, 3.144, 5.58], [3.866, 0.668, 8.734], [1.1, 3.578, 8.596], [8.564, 9.489, 8.685], [5.426, 1.963, 6.596], [9.667, 0.346, 10.688], [1.22, 4.004, 11.756], [9.339, 2.092, 8.324], [1.422, 2.11, 6.489], [8.844, 5.83, 5.722], [1.598, 0.598, 7.069], [6.277, 0.925, 11.702], [5.208, 10.272, 11.315], [8.517, 8.601, 11.331], [9.036, 8.365, 6.381], [9.243, 4.331, 12.96], [6.899, 2.22, 7.162], [5.153, 1.128, 16.039], [2.257, 0.732, 8.548], [5.098, 7.529, 10.658], [9.424, 9.304, 10.132], [7.51, 6.721, 7.816], [4.508, 1.939, 7.95], [8.569, 0.456, 6.427], [6.452, 7.388, 15.689], [9.042, 3.821, 14.502], [5.689, 4.797, 7.343], [3.532, 7.789, 10.457], [2.621, 10.382, 6.034], [6.006, 6.187, 8.115], [9.541, 4.578, 6.438], [8.461, 1.982, 6.943], [1.939, 5.137, 13.963], [5.487, 6.943, 12.153], [1.25, 10.468, 12.47], [9.264, 9.726, 7.217], [5.394, 6.582, 16.607], [1.99, 5.317, 12.36], [1.624, 3.633, 7.043], [0.384, 8.653, 10.095], [10.294, 0.499, 12.168], [5.227, 0.574, 5.782], [6.938, 9.307, 13.513], [0.638, 4.596, 6.178], [10.114, 2.052, 12.57], [5.017, 7.252, 7.394], [10.455, 3.595, 15.243], [8.397, 8.801, 12.953], [9.304, 4.631, 8.071], [4.519, 5.859, 5.245], [5.155, 7.275, 5.768], [0.322, 10.137, 7.262], [5.742, 4.273, 12.942], [5.844, 8.98, 10.523], [6.736, 7.377, 5.384], [3.977, 2.203, 16.347], [4.384, 8.617, 5.347], [4.37, 9.854, 7.893], [4.304, 6.324, 14.232], [9.552, 3.584, 10.473], [10.207, 3.537, 11.949], [8.979, 3.137, 5.921], [3.554, 5.15, 11.924], [10.008, 3.449, 8.956], [4.261, 9.673, 12.51], [4.746, 10.034, 16.18], [3.938, 2.785, 21.914], [3.779, 3.731, 17.662], [9.182, 1.374, 21.429], [3.941, 1.413, 23.388], [2.191, 3.903, 21.612], [2.496, 5.184, 16.947], [0.44, 2.788, 21.909], [7.472, 2.575, 19.898], [5.958, 1.484, 19.146], [7.824, 8.002, 19.826], [5.687, 1.374, 21.428], [3.936, 6.672, 23.359], [7.569, 5.229, 20.058], [0.475, 2.691, 19.884], [2.463, 8.293, 14.229], [2.194, 9.159, 21.6], [5.736, 5.48, 19.594], [5.665, 6.884, 18.203], [7.439, 4.233, 23.433], [0.319, 5.398, 18.801], [3.936, 4.23, 23.434], [0.442, 8.043, 21.88], [5.687, 5.381, 22.998], [9.187, 3.9, 21.617], [8.039, 2.582, 14.852], [3.945, 9.469, 23.418], [9.192, 0.118, 23.006], [2.312, 6.548, 15.252], [5.687, 3.901, 21.622], [0.441, 4.233, 23.427], [7.442, 8.039, 21.884], [1.966, 1.394, 19.164], [0.438, 6.673, 23.352], [5.684, 6.628, 21.406], [1.829, 2.859, 17.739], [8.966, 6.352, 19.22], [5.696, 9.157, 21.603], [2.191, 6.632, 21.402], [0.351, 7.83, 19.784], [5.324, 4.957, 16.423], [7.436, 1.415, 23.39], [0.443, 9.47, 23.418], [0.441, 1.414, 23.379], [9.244, 9.298, 19.108], [3.943, 8.04, 21.882], [7.436, 6.673, 23.361], [9.238, 1.913, 19.215], [9.115, 3.121, 17.598], [3.949, 7.455, 16.476], [5.791, 3.725, 18.457], [9.183, 6.629, 21.403], [7.446, 9.47, 23.424], [3.916, 2.233, 19.432], [5.537, 1.235, 14.494], [7.975, 0.322, 18.88], [2.19, 5.381, 22.991], [8.096, 5.545, 17.567], [7.436, 2.786, 21.915], [10.623, 0.338, 18.993], [4.108, 9.093, 18.008], [9.189, 5.38, 22.993], [8.141, 4.96, 15.224], [6.354, 1.659, 17.052], [5.694, 0.118, 23.007], [2.195, 1.376, 21.427], [7.323, 3.826, 16.792], [9.191, 9.158, 21.601], [2.194, 0.119, 23.004], [9.213, 8.057, 17.628], [0.528, 4.357, 16.997], [2.064, 6.407, 19.388], [2.615, 10.314, 18.112], [8.714, 6.975, 15.824], [1.349, 6.67, 11.847], [4.975, 8.527, 14.319], [9.202, 10.293, 13.203], [3.422, 7.871, 19.518], [3.61, 5.066, 19.384], [7.309, 1.022, 13.512], [6.314, 3.484, 10.682], [3.68, 2.457, 13.256], [1.588, 6.862, 9.063], [5.699, 6.317, 9.687], [2.184, 8.619, 11.958], [1.481, -0.054, 15.197], [0.407, 6.258, 16.037], [5.33, 10.142, 19.009], [9.07, 7.736, 13.894]]}, "run_times": ["melt and quench of 2 cells with the learned potential PET-MAD, 64 runs (160 atoms): 1,968 to 5,215 s each on 4 vCPUs (AMD EPYC, Intel Xeon).", "r²SCAN relaxation, 125 runs (160 atoms): 128 to 1,288 s each on 16 vCPUs (AMD EPYC, Intel Xeon).", "HSE06 single point, 4 runs (160 atoms): 514 to 918 s each on 16 vCPUs (AMD EPYC, Intel Xeon)."]}